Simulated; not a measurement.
{"formula": "Na2Ti6O13", "space_group": "C2/m", "property": "relaxed structure and ground state", "method": {"name": "r²SCAN", "program": "dft", "in_general": "The crystal is relaxed with density functional theory in a plane-wave PAW code, using r²SCAN, a meta-GGA functional, with spin. DFT starts from a learned potential's guess (PET-MAD or PET-OMat) where that lies near the starting structure, and from the starting structure too where the guess goes far. A few collinear magnetic orders are tried wherever a moment survives, and the relaxation keeps the starting symmetry unless such an order lowers it. All this is at 0 K, for perfectly ordered crystals, without zero-point energy, spin–orbit coupling, a Hubbard U or long-range dispersion forces."}, "values": {"volume_Å3_per_atom": 12.18, "density_g_per_cm3": 3.51, "formation_energy_eV_per_atom": -3.157, "cohesive_energy_eV_per_atom": 6.36, "band_gap_eV": 3.46, "least_direct_gap_eV": 3.46, "magnetic_order": "none"}, "structure": {"cell": {"a": 15.103, "b": 3.727, "c": 9.204, "beta": 98.97}, "sites": [["Na", "4i", 0.4618, 0, 0.2667], ["Ti", "4i", 0.1148, 0, 0.0956], ["Ti", "4i", 0.1655, 0, 0.4356], ["Ti", "4i", 0.227, 0, 0.7696], ["O", "2a", 0, 0, 0], ["O", "4i", 0.0699, 0, 0.2917], ["O", "4i", 0.1262, 0, 0.6141], ["O", "4i", 0.1625, 0, 0.9127], ["O", "4i", 0.2407, 0, 0.2464], ["O", "4i", 0.2974, 0, 0.571], ["O", "4i", 0.3557, 0, 0.8819]], "relaxed_in": "r²SCAN", "starting_structure": "a measured one from the Crystallography Open Database", "before_relaxation": {"space_group": "C2/m", "cell": {"a": 15.11, "b": 3.744, "c": 9.169, "beta": 98.98}, "sites": [["Na", "4i", 0.4611, 0, 0.2658], ["Ti", "4i", 0.1144, 0, 0.0973], ["Ti", "4i", 0.1663, 0, 0.4364], ["Ti", "4i", 0.228, 0, 0.7709], ["O", "2a", 0, 0, 0], ["O", "4i", 0.0705, 0, 0.2924], ["O", "4i", 0.1266, 0, 0.6141], ["O", "4i", 0.1637, 0, 0.9132], ["O", "4i", 0.24, 0, 0.2447], ["O", "4i", 0.297, 0, 0.5713], ["O", "4i", 0.3567, 0, 0.883]]}}, "measured": ["Measured at an unlisted temperature: a = 15.110 Å, b = 3.744 Å, c = 9.169 Å and β = 98.98° (Kataoka et al., Chemistry of Materials, 2011; COD 4000748). The relaxed volume is 0.1% smaller. In the measured cell, the relaxed fractional coordinates put every atom within 0.02 Å of its measured place."], "notes_on_the_results": {"notes": ["Relaxed Na₂Ti₆O₁₃: space group C2/m, 21 atoms in the primitive cell, 12.18 Å³ per atom, 3.51 g/cm³", "Neighbours: Na has 10 O (4 at 2.46 to 2.63 and 6 at 2.96 to 3.31 Å) [2 more O at 3.65 to 3.71 Å]. Ti1, Ti2 and Ti3 have 6 O at 1.76 to 2.25 Å [TiO₆ octahedron, uneven bonds, angles 76 to 109°]. O1 has 2 Ti at 1.82 Å (180° apart) and 4 Na at 3.21 Å. O2 has 2 Ti at 1.80 and 2.02 Å (108° apart) and 2 Na at 2.46 Å. O3 has 2 Ti at 1.83 and 1.92 Å (110° apart) and 2 Na at 2.63 Å. O4 has 2 Ti at 1.76 and 1.93 Å (168° apart) and 2 Na at 2.96 Å. O5 has 4 Ti (2 at 1.94, 1 at 2.17 and 1 at 2.22 Å, the nearest two 148° apart). O6 has 4 Ti (2 at 1.95, 1 at 2.18 and 1 at 2.25 Å). O7 has 3 Ti (2 at 1.92 and 1 at 2.06 Å). The shortest Ti–Ti distance is 3.07 Å, Na–Ti 3.38 Å and Na–Na 3.73 Å.", "Formation energy: −3.157 eV per atom, from bcc Na (space group Im-3m), ω-Ti (space group P6/mmm, lower in r²SCAN than its usual form) and O₂ molecules.", "Magnetism: no moments survive from a start with parallel spins.", "Band gap (r²SCAN): 3.46 eV, direct, at a point near k = (1, 0.34, 0). The valence bands are as high at a point near k = (0.38, 0.42, −0.2), to within 0.01 eV. Here k is in the reciprocal axes of the conventional cell."]}, "run_times": {"this_calculation": ["r²SCAN single point (21 atoms, 48 k-points, spin-polarised): 14 s on 4 vCPUs (AMD EPYC 9R45).", "r²SCAN single point (21 atoms, 150 k-points): 9 s on 16 vCPUs (Intel Xeon).", "r²SCAN relaxation (21 atoms, 48 k-points, 6 steps): 33 s on 4 vCPUs (Intel Xeon Platinum 8488C).", "r²SCAN single point with band energies, 2 runs (21 atoms, 48 k-points): 7 s (bands at 32 k-points) and 9 s (bands at 90 k-points) on 16 vCPUs (AMD EPYC).", "Together these used 9.8 vCPU-minutes."]}}